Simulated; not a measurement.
{"reaction": "InH2(OMe) → InH + MeOH", "what": "Reductive elimination of H–OMe from dihydrido(methoxo)indium, in the gas", "ligands": {"OMe": "methoxo"}, "about": "Each species is calculated as one uncharged molecule in vacuum, in its lowest form found, whatever its form in a real solid, liquid or vapour. Molecules are chosen to fill series, and some have never been made.", "series": ["Reductive elimination of H–OMe from MH2(OMe), in the gas", "Reductive elimination of H–X from InH2X, in the gas"], "method": {"program": "Our DFT code, in Gaussian basis sets, with all electrons and scalar relativity (X2C).", "structures": "Shapes, conformers and spins were searched with the learned potential OrbMol-v2. The lowest few of each spin were then relaxed in PBE0-D3(BJ), which also gave the harmonic vibrations. That used x2c-TZVPPall on C and H, and the energies' basis on other atoms.", "energies": "Single points on those structures, each with a search for lower electronic states, in x2c-TZVPPall (quadruple zeta from K on) with added diffuse functions, and with no counterpoise correction. Open shells are unrestricted, and so is a singlet where that lowers it. Each species has the spin that is lowest in ωB97M-V, which is the main method. ωB97M(2) is a double hybrid.", "CCSD(T)": "On restricted Hartree–Fock orbitals, in x2c-TZVPPall, plus MP2's change on going to x2c-QZVPPall with added diffuse functions. Hf to Hg instead have cc-pwCVTZ-PP and cc-pwCVQZ-PP, with core potentials. The valence is correlated, with any shells just under it, and the rest is frozen. It isn't extrapolated to a complete basis.", "ωB97M-V in PySCF": "A repeat in a second code, PySCF, on the same structures, in def2-TZVPPD, which has core potentials beyond Kr and otherwise no relativity.", "thermal_terms": "An ideal gas at 1 bar, of rigid rotors with PBE0-D3(BJ)'s unscaled harmonic vibrations. The entropy of modes under about 100 cm⁻¹ is damped by Grimme's formula. Only one conformer counts, so entropies and free energies of floppy molecules are rough. All the methods share these terms, and the spin–orbit shift.", "charges_and_bond_orders": "Intrinsic charges and spin populations come from our DFT code's own form of intrinsic atomic orbitals, and bond orders are Wiberg–Mayer indices in similar orbitals.", "spin_orbit_coupling": "Its shift is that of self-consistent two-component PBE0, in a triple-zeta basis with spin–orbit core potentials on heavy atoms. A light degenerate radical has its first-order lowering instead, and a free F, Cl or Br atom has its hydride's shift plus that lowering (an atom's from our DFT code's built-in PBE atom)."}, "check_against_measurements": "This reaction counts as unchecked, as the check had too few cases like it. On 16 measured enthalpies of reductive elimination (of H2, CH4, SiH4 or a halogen, mostly from groups 13 and 14), ωB97M-V is off by a mean of 11 kJ/mol (3.7%), and passes the marks that were set beforehand.", "check_of_the_search": "Of 139 random reactions that were searched again, with 2.5 times the effort and other random starts, 0 of 263 species and 2 of 32 saddles came out over 4 kJ/mol lower. The largest fall in a barrier was 41 kJ/mol (13%). The reaction enthalpies moved by a mean of 0.1 kJ/mol (0.04%). That leaves out 1 whose repeat hadn't ended.", "products_less_reactants": {"enthalpy_at_298_K_kJ_per_mol": {"ωB97M-V": 41.6, "PBE0-D3(BJ)": 37.2, "r²SCAN-D4": 54.1, "ωB97M(2)": 41.7, "CCSD(T)": 29.1, "ωB97M-V in PySCF": 38.0}, "agreement": "The 6 values agree on its sign. They span 25 kJ/mol, or 60% of ωB97M-V's.", "its_parts_kJ_per_mol": {"ωB97M-V electronic energy": 34.1, "spin–orbit shift": 0.0, "PBE0-D3(BJ) zero-point energy": 5.0, "heating to 298 K": 2.5}, "PBE0-D3(BJ)_entropy_at_298_K_J_per_mol_K": 129, "ωB97M-V_Gibbs_energy_at_1_bar_kJ_per_mol": {"298 K": 3, "500 K": -23, "700 K": -48}, "D3(BJ)_dispersion's_part_of_PBE0's_value_kJ_per_mol": 4.6}, "barrier": {"path": "One step, in the reactant's spin, in which a hydrogen moves from the centre to the ligand, which leaves. No other mechanism was searched, and one may be faster.", "search": "It's the lowest found in 16 tries with the learned potential OrbMol-v2, refined in PBE0-D3(BJ). It was followed downhill to both sides in PBE0-D3(BJ) too.", "check_against_measurements": "This reaction counts as unchecked, as the check had too few cases like it. A check on 9 measured activation energies (of β-hydride elimination from alkyls of B, Al and Ga, and of the decay of SiH4, Si2H6 and GeH4) missed its marks, as only 5 gave a saddle in PBE0. With ωB97M-V added for such saddles, 9 of the same cases give one, and ωB97M-V is off by a mean of 10 kJ/mol (6.3%), and most on Si2H6, whose saddle lies under its products. Its changes between like molecules are 83% off, and too few are clear for a verdict.", "from_the_separate_reactants_to_the_saddle_without_tunnelling": {"enthalpy_at_298_K_kJ_per_mol": {"ωB97M-V": 186.1, "PBE0-D3(BJ)": 169.0, "r²SCAN-D4": 161.5, "ωB97M(2)": 184.6, "CCSD(T)": 176.7, "ωB97M-V in PySCF": 185.3}, "agreement": "The 6 values agree on its sign. They span 25 kJ/mol, or 13% of ωB97M-V's.", "its_parts_kJ_per_mol": {"ωB97M-V electronic energy": 192.2, "spin–orbit shift": 0.0, "PBE0-D3(BJ) zero-point energy": -6.2, "heating to 298 K": 0.0}, "PBE0-D3(BJ)_entropy_at_298_K_J_per_mol_K": 8, "ωB97M-V_Gibbs_energy_at_1_bar_kJ_per_mol": {"298 K": 184, "500 K": 183, "700 K": 182}, "D3(BJ)_dispersion's_part_of_PBE0's_value_kJ_per_mol": 0.1}, "saddle_in_PBE0-D3(BJ)": {"imaginary_wavenumber_cm⁻¹": 1290, "breaking": [{"bond": "In–H", "length_Å": 1.768, "order": 0.71}, {"bond": "In–O", "length_Å": 2.173, "order": 0.62}], "forming": [{"bond": "O–H", "length_Å": 1.512, "order": 0.23}], "moving_hydrogen's_intrinsic_charge_e": 0.1, "centre's_intrinsic_charge_e": 0.56, "atoms_Å": "In 0.000 0.000 0.000; H -0.397 1.388 -0.969; H 0.127 -1.689 0.508; C -1.369 -2.688 -1.428; O -1.112 -1.834 -0.346; H -1.872 -3.599 -1.087; H -0.449 -2.990 -1.947; H -2.018 -2.197 -2.164"}}, "rates": {"method": "Transition-state theory for this one path, with no tunnelling or recrossing. It's capped where the step or its reverse would outrun the collisions of hard spheres 5 Å across. It's the forward rate alone, in the high-pressure limit, so a small molecule at a reactor's pressure can be far slower, and a surface far faster. The rates aren't checked against measurements, and an error of 10 kJ/mol changes one 8-fold at 300 °C. The methods share their entropies, whose error can be tenfold too, and isn't in the spread.", "200 °C": {"log10_of_the_rate_per_s": {"ωB97M-V": -7.2, "PBE0-D3(BJ)": -5.3, "r²SCAN-D4": -4.5, "ωB97M(2)": -7.0, "CCSD(T)": -6.1}, "spread_across_methods_in_powers_of_ten": 2.7, "in_ωB97M-V": {"set_by": "the saddle", "ΔH_kJ_per_mol": 185, "log10_of_the_prefactor_of_exp(−ΔH/RT)_per_s": 13.3}}, "300 °C": {"log10_of_the_rate_per_s": {"ωB97M-V": -3.5, "PBE0-D3(BJ)": -2.0, "r²SCAN-D4": -1.3, "ωB97M(2)": -3.4, "CCSD(T)": -2.7}, "spread_across_methods_in_powers_of_ten": 2.2, "in_ωB97M-V": {"set_by": "the saddle", "ΔH_kJ_per_mol": 185, "log10_of_the_prefactor_of_exp(−ΔH/RT)_per_s": 13.3}}, "400 °C": {"log10_of_the_rate_per_s": {"ωB97M-V": -1.0, "PBE0-D3(BJ)": 0.3, "r²SCAN-D4": 0.9, "ωB97M(2)": -0.9, "CCSD(T)": -0.3}, "spread_across_methods_in_powers_of_ten": 1.9, "in_ωB97M-V": {"set_by": "the saddle", "ΔH_kJ_per_mol": 184, "log10_of_the_prefactor_of_exp(−ΔH/RT)_per_s": 13.3}}}, "species": [{"species": "InH2(OMe)", "name": "dihydrido(methoxo)indium", "formula": "CH5InO", "spin": "singlet", "starts_relaxed": {"by the learned potential": 24, "by DFT, until clearly higher": 3}, "in_PBE0-D3(BJ)": {"bonds_to_the_centre": [{"ligand": "H", "count": 1, "distances_Å": {"In–H": 1.714}, "bond_order": 0.91, "relaxed_force_constant_N_per_m": 194, "ligand's_intrinsic_charge_e": -0.18}, {"ligand": "H", "count": 1, "distances_Å": {"In–H": 1.704}, "bond_order": 0.93, "relaxed_force_constant_N_per_m": 203, "ligand's_intrinsic_charge_e": -0.17}, {"ligand": "OMe", "count": 1, "distances_Å": {"In–O": 1.988}, "bond_order": 0.8, "relaxed_force_constant_N_per_m": 291, "ligand's_intrinsic_charge_e": -0.5}], "angles_degrees": {"H–In–H": [136], "H–In–O": [112]}, "centre's_charge_e": {"intrinsic": 0.85, "Bader": 1.32}, "dipole_moment_D": 1.66, "highest_filled_level_eV": -7.33, "orbital_gap_eV": 5.77, "zero_point_energy_kJ_per_mol": 138.8, "entropy_at_298_K_J_per_mol_K": 317, "strongest_harmonic_infrared_bands_[cm⁻¹,km/mol]": [[516, 192], [536, 106], [1127, 190], [1835, 110], [1878, 168]], "atoms_Å": "In 0.000 0.000 0.000; H -0.781 1.163 -0.989; H 1.089 0.029 1.310; C -1.363 -2.169 -1.555; O -0.486 -1.859 -0.511; H -2.221 -2.738 -1.176; H -0.860 -2.792 -2.304; H -1.760 -1.285 -2.076"}}, {"species": "InH", "name": "indium monohydride", "formula": "HIn", "spin": "singlet", "spins_tried": ["singlet", "triplet"], "starts_relaxed": {"by the learned potential": 14, "by DFT, until clearly higher": 2}, "in_PBE0-D3(BJ)": {"bonds_to_the_centre": [{"ligand": "H", "count": 1, "distances_Å": {"In–H": 1.851}, "bond_order": 0.94, "relaxed_force_constant_N_per_m": 124, "ligand's_intrinsic_charge_e": -0.24}], "centre's_charge_e": {"intrinsic": 0.24, "Bader": 0.5}, "dipole_moment_D": 0.8, "highest_filled_level_eV": -5.7, "orbital_gap_eV": 3.95, "zero_point_energy_kJ_per_mol": 8.7, "entropy_at_298_K_J_per_mol_K": 208, "strongest_harmonic_infrared_bands_[cm⁻¹,km/mol]": [[1454, 933]], "atoms_Å": "In 0.000 0.000 0.000; H -0.971 0.899 1.295"}}, {"species": "MeOH", "name": "methanol", "formula": "CH4O", "smiles": "CO", "spin": "singlet"}], "run_times": ["search over shapes, conformers and spins, with the learned potential OrbMol-v2, 3 runs (2 to 8 atoms): 8 to 24 s each on 4 vCPUs (AMD EPYC).", "PBE0-D3(BJ) relaxations and vibrations, in our DFT code, 3 runs (2 to 8 atoms): 16 to 298 s each on 4 vCPUs (AMD EPYC).", "single points in four functionals, with PBE0's charges and bond orders, in our DFT code, 4 runs (2 to 8 atoms): 20 to 103 s each on 4 vCPUs (AMD EPYC).", "PBE0 single points without and with spin–orbit coupling, in our DFT code, 4 runs (2 to 8 atoms): 4 to 8 s each on 4 vCPUs (AMD EPYC).", "CCSD(T) in a triple-zeta basis, and MP2 in a quadruple-zeta one, in our DFT code, 2 runs (8 atoms): 19 to 21 s each on 8 vCPUs (AMD EPYC).", "CCSD(T) in a triple-zeta basis, and MP2 in a quadruple-zeta one, in our DFT code, 2 runs (2 to 6 atoms): 5 to 6 s each on 4 vCPUs (AMD EPYC).", "search for the saddle point, with the learned potential OrbMol-v2 (8 atoms): 98 s on 4 vCPUs (AMD EPYC).", "PBE0-D3(BJ) saddle search and vibrations, in our DFT code (8 atoms): 147 s on 4 vCPUs (AMD EPYC)."]}